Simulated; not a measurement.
{"formula": "Tl2SeBr2Cl4", "space_group": "I4/m", "property": "orbital make-up of the electronic states", "method": {"name": "r²SCAN+rVV10, with Löwdin's projections of the states", "program": "our DFT code", "known_error": "In our tests on 61 crystals, our DFT code and VASP agreed within 0.05 eV on a centre and 1 point on a share nine times in ten, but another choice of orbitals often changes a share by 10 to 60% of itself, and typically moves a centre by 0.1 eV, or by 0.3 for an early metal's d and 0.7 for a metal's p."}, "notes": ["Our DFT code projects the states on free atoms' orbitals, made orthogonal by Löwdin's method, and our own script averages over energy, so counts and shares are approximate.", "A shell's centre is the mean energy of the middle 80% of its filled states, over all its element's atoms, and its marks are the means around their 10% and 90% points. Its count includes its share of the bonds, so a formally empty shell has one too.", "Energies are from the valence-band top, and states are counted down to −17 eV. A shell may have gaps between its marks, so its centre is a mean and needn't be a level. Weight in a distant band can pull a mark far out, and the centre too.", "The shares of the highest filled and the lowest empty state are means over any states that are degenerate with them. Those within 0.3 eV can differ, since a flatter band nearby can outweigh that state.", "The rest of the states lies in shells that aren't named, such as most elements' outer s, or in no orbital, as between the atoms.", "These states are calculated without spin–orbit coupling, which would split Br 4p, Se 4p and Tl 6p.", "The remaining notes are on the crystal's structure and ground state.", "Without spin–orbit coupling, the gap in r²SCAN+rVV10 of a halide of Tl or Pb is typically about 10% too narrow."], "structure": {"cell": {"a": 6.977, "c": 10.156}, "sites": [["Tl", "4d", 0, 0.5, 0.25], ["Se", "2a", 0, 0, 0], ["Br", "4e", 0, 0, 0.2533], ["Cl", "8h", 0.2245, 0.2624, 0]], "relaxed_in": "r²SCAN+rVV10", "starting_structure": "a calculated one, made by putting other elements into a structure from the Materials Project or the Crystallography Open Database and relaxing it with the learned potential PET-OMat"}, "values": {"filled_shells": {"Tl 6s": {"electrons_per_atom": 2.0, "centre_eV": -3.06, "lower_mark_eV": -4.3, "upper_mark_eV": -0.6}, "Tl 6p": {"electrons_per_atom": 0.7, "centre_eV": null, "lower_mark_eV": null, "upper_mark_eV": -1.1}, "Se 4p": {"electrons_per_atom": 3.1, "centre_eV": null, "lower_mark_eV": null, "upper_mark_eV": -4.3}, "Br 4p": {"electrons_per_atom": 5.2, "centre_eV": -1.47, "lower_mark_eV": -4.3, "upper_mark_eV": -0.4}, "Cl 3p": {"electrons_per_atom": 5.3, "centre_eV": -1.88, "lower_mark_eV": -4.6, "upper_mark_eV": -0.7}}, "shares_within_0.3_eV_of_the_valence_band_top_percent": {"Br 4p": 42, "Cl 3p": 40, "Tl 6s": 9, "Tl 6p": 1, "the rest": 8}, "shares_within_0.3_eV_of_the_conduction_band_bottom_percent": {"Se 4p": 47, "Br 4p": 27, "Cl 3p": 17, "Tl 6p": 1, "the rest": 8}, "shares_of_the_highest_filled_state_percent": {"Br 4p": 43, "Cl 3p": 42, "Tl 6s": 2, "the rest": 12}, "shares_of_the_lowest_empty_state_percent": {"Se 4p": 49, "Br 4p": 23, "Cl 3p": 18, "Tl 6p": 1, "the rest": 9}}, "ground_state": {"method": "r²SCAN+rVV10", "program": "our DFT code", "energy_above_hull_meV_per_atom": 2, "magnetic_order": "none"}, "notes_on_the_results": {"notes": ["Part of Tl 6p lies far down, among the s bands, which pull its lower mark down to −15.2 eV, and can pull its centre too, which comes out at −4.90 eV, so neither is given as a value.", "Part of Se 4p lies far down, among the s bands, which pull its lower mark down to −13.2 eV, and can pull its centre too, which comes out at −5.71 eV, so neither is given as a value."]}, "run_times": {"this_property": ["Our DFT code, r²SCAN+rVV10 single point with density of states (9 atoms, 5×5×5 k-mesh, 11×11×11 k-mesh for the density of states): 8 s on 16 vCPUs (AMD EPYC)."]}}